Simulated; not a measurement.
{"formula": "AgHg2InS4", "space_group": "Cm", "property": "electric field gradients and quadrupole couplings", "method": {"name": "r²SCAN+rVV10", "program": "dft", "known_error": "These runs use's own PAW data, which differ from the ground state's."}, "notes": ["The gradients are for atoms at rest. Vzz is the tensor's principal value of largest size. A coupling is the size of eQVzz/h, for the isotope's tabulated quadrupole moment Q (Stone, IAEA, INDC(NDS)-0833, 2021). A site's number counts its element's sites in the structure's order.", "Spin–orbit coupling is left out, which can move the gradients at and beside Hg and In. In our tests it moved some heavy elements' by next to nothing, and Bi's in Bi₂Se₃ by over half.", "The remaining notes are on the crystal's structure and ground state.", "r²SCAN+rVV10 puts Cu's and Ag's filled d levels too high, so such a compound's gap is typically 0.6 to 1.1 eV too narrow, and can close."], "caution": "Some of these results are doubtful; see the notes after them.", "values": {"sites": {"Ag": {"Vzz_1e21_V_per_m2": 4.79, "asymmetry": 0.05}, "Hg1": {"Vzz_1e21_V_per_m2": 14.6, "asymmetry": 0.94, "Vzz_axis": "at 71° to its shortest bond (to S)", "isotope": "201Hg", "quadrupole_coupling_size_MHz": 137, "highest_NQR_line_MHz": 77.7}, "Hg2": {"Vzz_1e21_V_per_m2": -13.8, "asymmetry": 0.77, "Vzz_axis": "at 16° to its shortest bond (to S)", "isotope": "201Hg", "quadrupole_coupling_size_MHz": 129, "highest_NQR_line_MHz": 70.7}, "In": {"Vzz_1e21_V_per_m2": -8.18, "asymmetry": 0.01, "isotope": "115In", "quadrupole_coupling_size_MHz": 153, "highest_NQR_line_MHz": 25.4}, "S1": {"Vzz_1e21_V_per_m2": -6.18, "asymmetry": 0.4, "isotope": "33S", "quadrupole_coupling_size_MHz": 10.4, "highest_NQR_line_MHz": 5.32}, "S2": {"Vzz_1e21_V_per_m2": 3.85, "asymmetry": 0.13, "isotope": "33S", "quadrupole_coupling_size_MHz": 6.47, "highest_NQR_line_MHz": 3.24}, "S3": {"Vzz_1e21_V_per_m2": -7.46, "asymmetry": 0.82, "isotope": "33S", "quadrupole_coupling_size_MHz": 12.5, "highest_NQR_line_MHz": 6.93}, "S4": {"Vzz_1e21_V_per_m2": -3.88, "asymmetry": 0.01, "isotope": "33S", "quadrupole_coupling_size_MHz": 6.51, "highest_NQR_line_MHz": 3.25}}}, "structure": {"cell": {"a": 15.122, "b": 4.122, "c": 7.157, "beta": 116.71}, "sites": [["Ag", "2a", 0, 0, 0], ["Hg", "2a", 0.2372, 0, 0.8821], ["Hg", "2a", 0.75, 0, 0.4318], ["In", "2a", 0.4938, 0, 0.464], ["S", "2a", 0.0462, 0, 0.6952], ["S", "2a", 0.3098, 0, 0.2952], ["S", "2a", 0.5638, 0, 0.2175], ["S", "2a", 0.8135, 0, 0.818]], "relaxed_in": "r²SCAN+rVV10", "starting_structure": "a calculated one, made by putting other elements into a structure from the Materials Project or the Crystallography Open Database and relaxing it with the learned potential PET-OMat"}, "ground_state": {"method": "r²SCAN+rVV10", "program": "dft", "energy_above_hull_meV_per_atom": 42, "magnetic_order": "none"}, "notes_on_the_results": {"notes": ["At Ag, In, S1, S2, S3 and S4, a coarser mesh of k-points may change the gradient by up to a quarter, or by 0.04 × 10²¹ V/m² where it is small.", "We haven't compared a gradient at Hg1 and Hg2 with measurement, so the known error doesn't cover it.", "Where the asymmetry is near 1, Vzz's sign and axis say little."]}, "run_times": {"this_property": ["r²SCAN+rVV10 single point with electric field gradients (8 atoms, 2,160 k-points): 88 s on 16 vCPUs (Intel Xeon).", "r²SCAN+rVV10 single point with electric field gradients on a coarser k-mesh as a check (8 atoms, 1,024 k-points): 2.6 min on 4 vCPUs (Intel Xeon).", "Together these used 34 vCPU-minutes."]}}